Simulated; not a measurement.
{"formula": "Li2O", "space_group": "Fm-3m", "property": "elastic stiffness", "method": {"name": "r²SCAN, from the stresses under strains of about 1% with the atoms relaxed, at 0 K", "program": "dft", "known_error": "In our tests of r²SCAN on semiconductors and insulators without moments, the bulk modulus was typically 6% from the measured one (167 crystals), and the shear modulus 4%, mostly too high (57)."}, "notes": ["The constants are the independent ones, in Voigt's notation.", "The first three moduli are a polycrystal's, as Hill's means of Reuss's and Voigt's bounds, and they give the sound speeds and the Debye temperature. The hydrostatic bulk modulus is a single crystal's, in the limit of zero pressure. The minimum conductivity is Cahill's estimate of what vibrations alone would carry in the same solid fully disordered, at high temperature, and isn't the crystal's.", "An elastically stable crystal can still have unstable vibrations.", "The remaining notes are on the crystal's structure and ground state.", "The gap in r²SCAN is typically 20 to 30% too narrow, by our tests."], "structure": {"cell": {"a": 4.573}, "sites": [["Li", "8c", 0.25, 0.25, 0.25], ["O", "4a", 0, 0, 0]], "relaxed_in": "r²SCAN", "starting_structure": "a measured one from the Crystallography Open Database"}, "values": {"bulk_modulus_GPa": 87.2, "shear_modulus_GPa": 76.0, "young_modulus_GPa": 177, "poisson_ratio": 0.16, "elastically_stable": true, "elastic_constants_GPa": {"C11": 219, "C12": 21.3, "C44": 63.7}, "density_g_per_cm3": 2.08, "hydrostatic_bulk_modulus_GPa": 87.2, "bulk_modulus_bounds_GPa": [87.2, 87.2], "shear_modulus_bounds_GPa": [74.3, 77.7], "universal_anisotropy_index": 0.23, "bulk_over_shear_modulus": 1.15, "young_moduli_along_x_y_z_GPa": [215, 215, 215], "linear_compressibilities_along_x_y_z_per_TPa": [3.83, 3.83, 3.83], "longitudinal_sound_speed_km_per_s": 9.53, "transverse_sound_speed_km_per_s": 6.05, "mean_sound_speed_km_per_s": 6.65, "debye_temperature_K": 992, "minimum_lattice_thermal_conductivity_W_per_m_K": 3.0}, "measured": ["The measured bulk modulus is 82 GPa, at 300 K, from the elastic constants (quoted by Gupta et al., arXiv:1112.6100, 2011).", "The measured elastic constants are C₁₁ = 202 GPa, C₁₂ = 21.5 GPa and C₄₄ = 59 GPa, at 300 K (quoted by Gupta et al., arXiv:1112.6100, 2011).", "Crystals usually soften as they warm, so a modulus that is measured at room temperature tends to lie below the true one at 0 K.", "Measured: C11 202 GPa (300 K, inelastic neutron scattering).", "Measured: C12 21.5 GPa (300 K, inelastic neutron scattering).", "Measured: C12 25 GPa.", "Measured: C44 67 GPa.", "Measured: C44 59 GPa (300 K, inelastic neutron scattering).", "Measured: Young's modulus 140 GPa (ceramic).", "Measured: bulk modulus 75 GPa (antifluorite (alpha), powder XRD under pressure).", "Measured: bulk modulus 90 GPa (anti-fluorite).", "Measured: density 2.013 g/cm³ (given as specific gravity).", "Measured: density 2.02 g/cm³ (cubic, 298 K).", "Measured: density 2.02 g/cm³."], "ground_state": {"method": "r²SCAN", "program": "dft", "energy_above_hull_meV_per_atom": 0, "magnetic_order": "none"}, "run_times": {"this_property": ["r²SCAN relaxation in a fixed cell for the elastic constants, 2 runs (3 atoms, 9×9×9 k-mesh): 7 s (2 steps) and 8 s (3 steps) on 4 vCPUs (Intel Xeon)."]}}